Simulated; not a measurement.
{"formula": "Rb2PbI2F2", "space_group": "I4/mmm", "property": "refractive index and optical absorption", "method": {"name": "r²SCAN with spin–orbit coupling, by independent particles, with the shift that would give HSE06's gap without the coupling, and without excitons, local fields or phonons", "program": "dft", "known_error": "In our tests it missed 15 measured gaps of compounds of Tl, Pb or Bi by 0.4 eV on average, mostly too low, and eight refractive indices were 4% too high."}, "notes": ["Each transition is smeared by 0.1 eV, which limits how well an onset is placed.", "In our tests on five halides of Tl or Pb, HSE06's gap with the coupling was 0.4 to 1.0 eV narrower than the measured one.", "The remaining notes are on the crystal's structure and ground state.", "Without spin–orbit coupling, the gap in r²SCAN+rVV10 of a halide of Tl or Pb is typically about 10% too narrow.", "With spin–orbit coupling a gap in r²SCAN+rVV10 is usually too narrow, so it needn't be nearer the real one than the gap without."], "structure": {"cell": {"a": 4.899, "c": 18.137}, "sites": [["Rb", "4e", 0, 0, 0.3858], ["Pb", "2a", 0, 0, 0], ["I", "4e", 0, 0, 0.1764], ["F", "4c", 0, 0.5, 0]], "relaxed_in": "r²SCAN+rVV10", "starting_structure": "a calculated one from the Alexandria database"}, "values": {"refractive_index_at_long_wavelengths": 1.94, "electronic_permittivity": 3.76, "refractive_index_at_589_nm": 2.04, "refractive_index_at_589_nm_by_polarisation": {"across c": 1.87, "along c": 2.34}, "birefringence_at_long_wavelengths": 0.357, "birefringence_at_589_nm": 0.474, "abbe_number": 11, "onset_of_direct_absorption_at_1_per_μm_eV": 2.99, "onset_above_band_gap_eV": 0.0, "onset_of_direct_absorption_at_10_per_μm_eV": 3.61, "direct_absorption_at_589_nm_per_μm": 0, "efficiency_of_an_ideal_solar_cell_0.5_μm_thick_by_direct_absorption_percent": 4.7}, "ground_state": {"method": "r²SCAN+rVV10", "program": "dft", "energy_above_hull_meV_per_atom": 48, "magnetic_order": "none"}, "notes_on_the_results": {"notes": ["Every transition is moved up by 0.50 eV, which without the coupling would make the least direct gap 3.88 eV, as in HSE06. The coupling narrows r²SCAN's least direct gap by 0.89 eV, to 2.49 eV, which the shift makes 2.99 eV. It narrows r²SCAN's band gap by 0.89 eV, and the same change turns the 3.88 eV in HSE06 into 2.99 eV.", "All polarisations reach 1 per μm together, at 2.99 eV.", "Up to 10 eV, the mean ε₂, smoothed by 0.1 eV, has peaks of 2.5 at 4.4 eV, 4.8 at 5.1 eV and 4.7 at 8.6 eV.", "Sunlight (AM1.5G) offers 1.9 mA/cm² above the band gap of 2.99 eV, of which a film 500 nm thick on a mirror, with no reflection at its front, absorbs 1.9. With only the radiative loss of a perfect absorber with that gap, a film's efficiency would be 4.7%.", "Without the coupling, by the same functional and shift, absorption would reach 1 per μm at 3.89 eV, which is 0.01 eV above its band gap of 3.88 eV; the spread between polarisations would be 0.34 eV; the index at 589 nm would be 1.97; the Abbe number would be 17.8; a film's efficiency would be 0.1%."]}, "run_times": {"this_property": ["r²SCAN single point, 2 runs (7 atoms): 9 s (75 k-points) and 11 s (243 k-points) on 4 vCPUs (Intel Xeon).", "r²SCAN single point with band energies, 3 runs (7 atoms, 75 k-points): from 9 s (bands at 10 k-points) to 13 s (bands at 51 k-points) on 4 vCPUs (Intel Xeon), summing to 33 s.", "HSE06 single point with band energies (7 atoms, 25 k-points, bands at 5 k-points): 20 s on 16 vCPUs (Intel Xeon).", "r²SCAN+SOC single point with band energies (7 atoms, 75 k-points, with a search for the band edges over many further k-points): 7 s on 16 vCPUs (Intel Xeon).", "r²SCAN+SOC single point with independent-particle optics (7 atoms, 64 k-points, 8,000-point k-mesh for the optics, 158 bands): 9.0 min on 16 vCPUs (Intel Xeon).", "r²SCAN single point with independent-particle optics (7 atoms, 64 k-points, 8,000-point k-mesh for the optics, 79 bands): 93 s on 16 vCPUs (Intel Xeon).", "r²SCAN single point with independent-particle optics (7 atoms, 72 k-points, 79 bands, k·p interpolation between the k-points): 44 s on 4 vCPUs (Intel Xeon).", "Together these used 3.0 vCPU-hours."]}}